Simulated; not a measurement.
{"formula": "NiRh3Ge", "space_group": "Cmcm", "property": "relaxed structure and formation energy", "method": {"name": "r²SCAN", "program": "dft", "known_error": "On magnetic metals in our tests, it missed measured formation enthalpies by 0.08 eV per atom and volumes by 2% on average. Its competing phases and elements may have used any of our builds. Put on one zero, their energies agreed within 0.13 meV per atom in nine of ten, but about one magnetic run in fifty ended in another state."}, "notes": ["A learned potential took the relaxation's first steps, and DFT finished it. No distortion of lower symmetry was looked for, except any that an order of spins or orbitals brings, so the crystal may be unstable against one.", "The hull is built from a list of measured and predicted phases of these elements, in the same method. Most of those were relaxed by a learned potential and then loosely by DFT, which in a few left the potential's cell as it was.", "In our tests the cohesive energies of 22 transition metals missed by 0.4 eV per atom on average, and a compound carries its elements' errors in proportion.", "The states at the Fermi level are averaged over about 0.1 eV.", "A label such as Rh1 counts that element's sites, in the structure's order.", "The formation energy is relative to ferromagnetic fcc Ni, fcc Rh and diamond Ge.", "Our list of phases has no other structure of this formula, so none was compared.", "r²SCAN can give a metal moments that are too large, or that the real one lacks, and can choose the wrong order."], "structure": {"cell": {"a": 3.959, "b": 16.847, "c": 3.939}, "sites": [["Ni", "4c", 0, 0.1509, 0.25], ["Rh", "4c", 0, 0.5578, 0.25], ["Rh", "4c", 0, 0.7492, 0.25], ["Rh", "4c", 0, 0.9438, 0.25], ["Ge", "4c", 0, 0.3477, 0.25]], "relaxed_in": "r²SCAN", "before_relaxation": {"source": "a calculated one from the Alexandria database", "space_group": "Cmcm", "cell": {"a": 3.969, "b": 17.306, "c": 3.947}, "sites": [["Ni", "4c", 0, 0.1507, 0.25], ["Rh", "4c", 0, 0.5574, 0.25], ["Rh", "4c", 0, 0.7482, 0.25], ["Rh", "4c", 0, 0.946, 0.25], ["Ge", "4c", 0, 0.3478, 0.25]]}}, "values": {"formation_energy_eV_per_atom": -0.239, "energy_above_hull_meV_per_atom": 43, "cohesive_energy_eV_per_atom": 5.21, "band_gap_eV": 0.0, "states_at_fermi_level_per_eV_per_atom": 0.61, "unenhanced_sommerfeld_coefficient_mJ_per_K2_per_mol_of_atoms": 1.45, "density_g_per_cm3": 11.12, "volume_Å3_per_atom": 13.14, "magnetic_order": "antiferromagnetic", "kind_of_order_is_decided_in_this_method": true, "net_moment_μB_per_formula_unit": 0.0, "dimensions_of_bonding": 3, "is_polar": false, "nearest_neighbours_Å": {"Ni–Rh": 2.53, "Rh–Ge": 2.53}, "neighbours": {"Ni": "8 Rh at 2.53 to 2.59 Å and 4 Ge at 2.79 Å [cuboctahedron]", "Rh1": "2 Ni at 2.53 Å, 2 Ge at 2.53 Å and 8 Rh (2 at 2.76, 2 at 2.77 and 4 at 2.79 Å) [cuboctahedron]", "Rh2": "4 Ge (2 at 2.56 and 2 at 2.58 Å), 4 Ni (2 at 2.58 and 2 at 2.59 Å) and 4 Rh at 2.79 Å [cuboctahedron]", "Rh3": "2 Ni at 2.54 Å, 2 Ge at 2.56 Å and 8 Rh (2 at 2.73, 2 at 2.76 and 4 at 2.79 Å) [cuboctahedron]", "Ge": "8 Rh (2 at 2.53, 4 at 2.56 and 2 at 2.58 Å) and 4 Ni at 2.79 Å [cuboctahedron]"}, "shortest_distances_of_other_pairs_Å": {"Ni–Ni": 3.94, "Ge–Ge": 3.94}, "lowest_mixture_of_other_formulas": [{"formula": "Rh2Ge", "space_group": "Pnma", "share_of_atoms": 0.6, "formation_energy_eV_per_atom": -0.468, "structure_is_from": "the Materials Project"}, {"formula": "Ni4Rh", "space_group": "I4/m", "share_of_atoms": 0.25, "formation_energy_eV_per_atom": -0.002, "structure_is_from": "Alexandria"}, {"formula": "Rh", "share_of_atoms": 0.15}], "energy_above_that_mixture_meV_per_atom": 43}, "run_times": {"relaxation_and_ground_state": ["The learned potential PET-OMat, first guess at the structure, which DFT may not use (10 atoms): 13 s on 4 vCPUs (AMD EPYC).", "r²SCAN single point, 12 runs (10 atoms): from 18 s (64 k-points, spin-polarised) to 84 s (360 k-points, spin-polarised, light settings) on 4 vCPUs (Intel Xeon), summing to 11 min.", "r²SCAN single point, 28 runs (spin-polarised): from 16 s to 2.1 min (both of those: 20 atoms, 192 k-points, light settings) on 16 vCPUs (Intel Xeon), summing to 19 min.", "r²SCAN relaxation, 2 runs (spin-polarised): 53 s (20 atoms, 160 k-points, 6 steps) and 56 s (10 atoms, 320 k-points, 9 steps) on 16 vCPUs (Intel Xeon).", "r²SCAN single point with band energies (20 atoms, 360 k-points, bands at 184 k-points, spin-polarised): 2.8 min on 16 vCPUs (Intel Xeon).", "Together these used 7.0 vCPU-hours."]}}